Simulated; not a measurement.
{"formula": "YMgPd6", "space_group": "P4/mmm", "property": "orbital make-up of the electronic states", "method": {"name": "r²SCAN, with Löwdin's projections of the states", "program": "our DFT code", "known_error": "In our tests on 61 crystals, our DFT code and VASP agreed within 0.05 eV on a centre and 1 point on a share nine times in ten, but another choice of orbitals often changes a share by 10 to 60% of itself, and typically moves a centre by 0.1 eV, or by 0.3 for an early metal's d and 0.7 for a metal's p."}, "notes": ["Our DFT code projects the states on free atoms' orbitals, made orthogonal by Löwdin's method, and our own script averages over energy, so counts and shares are approximate.", "A shell's centre is the mean energy of the middle 80% of its filled states, over all its element's atoms, and its marks are the means around their 10% and 90% points. Its count includes its share of the bonds, so a formally empty shell has one too.", "Energies are from the Fermi level, and states are counted down to −12 eV, or −17 for Y 4d. A shell may have gaps between its marks, so its centre is a mean and needn't be a level. Weight in a distant band can pull a mark far out, and the centre too.", "Densities of states are of both spins, and are converged to about 5%, except beside narrow peaks and in dips. Those at the Fermi level are averaged over about 0.1 eV, so beside a steep edge they take in its tail.", "The rest of the states lies in shells that aren't named, such as most elements' outer s, or in no orbital, as between the atoms. Most metals' empty p shells aren't projected on, so their neighbours' counts and shares take in part of that weight.", "The d shell of Y is wide enough to take in part of the neighbours' states, so its weight in the filled states and at the Fermi level can be too high."], "values": {"filled_shells": {"Y 4d": {"electrons_per_atom": 2.0, "centre_eV": -2.76, "lower_mark_eV": -4.4, "upper_mark_eV": -0.6}, "Pd 4d": {"electrons_per_atom": 9.4, "centre_eV": -2.51, "lower_mark_eV": -4.1, "upper_mark_eV": -0.8}}, "states_at_the_fermi_level_per_eV_per_atom": 0.85, "mean_states_per_eV_per_atom_in_ranges_from_the_fermi_level": {"−1.5 to 0 eV": 1.25, "−0.3 to 0 eV": 1.13, "0 to 0.3 eV": 0.5, "0 to 1.5 eV": 0.22}, "shares_at_the_fermi_level_percent": {"Pd 4d": 69, "Y 4d": 9, "the rest": 22}, "states_at_the_fermi_level_per_eV_per_atom_of_its_element": {"Y 4d": 0.62, "Pd 4d": 0.79}}, "structure": {"cell": {"a": 4.044, "c": 7.936}, "sites": [["Y", "1a", 0, 0, 0], ["Mg", "1b", 0, 0, 0.5], ["Pd", "1c", 0.5, 0.5, 0], ["Pd", "1d", 0.5, 0.5, 0.5], ["Pd", "4i", 0, 0.5, 0.2615]], "relaxed_in": "r²SCAN", "starting_structure": "a calculated one from the Alexandria database"}, "ground_state": {"method": "r²SCAN", "program": "our DFT code", "energy_above_hull_meV_per_atom": 16, "magnetic_order": "none"}, "notes_on_the_results": {"notes": ["Within 1.5 eV of the Fermi level the density of states, per eV and atom and averaged over about 0.1 eV, is highest (2.25) at the lower end of that range. Within 1.5 eV of the Fermi level it is lowest (0.076) at +1.20 eV."]}, "run_times": {"this_property": ["Our DFT code, r²SCAN single point with density of states (8 atoms, 405 k-points, 2,304-point k-mesh for the density of states): 13 s on 16 vCPUs (AMD EPYC)."]}}